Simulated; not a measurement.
{"fragment": "Hf(cyclo[CCHCHCHCH])Cl", "formula": "HfC5H4Cl", "face": "HfN(100)", "about": "Part of a network of reactions for the thermal atomic layer deposition of HfN on itself. The slab was cut from the crystal at rev-vdW-DF2's lattice (a = 4.529 Å), and is 6.9 Å thick, with its lowest 50% of atoms held and Hf and N outermost. In rev-vdW-DF2 it had the lowest surface energy of 6 endings with the film's own formula, of 6 low-index faces that aren't polar, each in its smallest cell. In rev-vdW-DF2's tests of this slab with Cl, CO and an adatom, a finer k-mesh than the energies' moved an energy of adsorption by up to 0.02 eV (1.1%), a wider cell (where the site was the same) by 0.01 eV (0.6%), and more held layers by 0.07 eV (3.0%), where the percentages are of those energies' mean size. Its low work function can bring the program's warning of density in the vacuum, but 7.5 Å more vacuum moved the energies of NH₃, NH₂ and Br by at most 0.001 eV (0.1% of their binding). Vibrations are taken on a rigid slab, so by the reduced mass the stretch of a bond to one of its N, other than H's, can be a quarter or more too low.", "method": "Plane-wave PAW DFT. rev-vdW-DF2 made the structures and vibrations, from starts that learned potentials proposed, and r²SCAN+rVV10, optB88-vdW and RPBE are single points on those structures. optB88-vdW is close kin to rev-vdW-DF2, so their agreement shows little, and RPBE has no dispersion, so it binds large fragments too weakly. A star marks what is adsorbed. Each fragment is alone in its cell on a clean face, where a film that grows is crowded and rough. Energies are electronic, with no zero-point energy unless they say so. The slab is Hf40N40, with its lowest 40 atoms held, in a cell of 1.03 nm² by 25 Å, with a dipole correction. Its k-mesh is 2×2 shifted for structures and 3×3 for energies, which are extrapolated from a Gaussian smearing of 0.2 eV. Each energy had a search for lower electronic states. rev-vdW-DF2's also tested for a magnet, and the other methods have spin only where it found one. Free molecules and solids were relaxed in rev-vdW-DF2 too, in cells and meshes of their own, and each method has one cutoff for them and the slab. Atoms count as bonded within 1.22 times the sum of their covalent radii plus 0.1 Å, and hollows of different stacking aren't told apart. Wavenumbers are with the slab held still, so by the reduced mass the stretch of a bond to one of its atoms is too low, by up to about half where that atom is much the lighter.", "search": "The learned potential PET-MAD relaxed 112 starts, which were made by docking it at random sites. It then tried 96 changes to the lowest. Another learned potential relaxed 144 more starts. DFT relaxed 2 of the proposed structures.", "known_errors": ["Against 9 binding energies of H, O and small molecules on Ru, Rh and Ir, derived from measurements, the mean absolute error was 0.33 eV (29% of the mean size) in rev-vdW-DF2, 0.49 (43%) in r²SCAN+rVV10, 0.33 (29%) in optB88-vdW and 0.29 (25%) in RPBE. In rev-vdW-DF2, all of them were too strong. RPBE's error is mostly that of NH₃ and two alkanes, which it binds too weakly or not at all. In rev-vdW-DF2, 7 differences between them of over 0.2 eV (0.61 on average) were 25% off, and 100% had the right sign. So rev-vdW-DF2 missed our pass mark (0.2 eV and 25%, with differences under 50% off and 85% right in sign). Trends between faces are barely tested. No measured case had a halogen, a precursor or a large ligand, or was on Mo or a compound.", "In all 26 whole reactions that were checked against tabulated enthalpies (of metal halides, carbonyls and RuO₄), all four methods put the way from the gaseous precursor to the film too far uphill, by a mean 1.6 to 1.9 eV a molecule (47% to 57% of the mean size). Their spread doesn't show this error, and how it's shared among the steps is unknown.", "A random 75 early fragments were searched again, about three times as hard and from another seed. In rev-vdW-DF2 that found a state over 0.1 eV lower (3% of a mean formation energy) in 6 of them, by at most 0.8 eV. The larger ones among them had had about 50 to 65 starts on PET-MAD, where later ones have 112."], "formation_energy_eV": {"reaction": "Hf(solid) + 5 CH4(g) + HCl(g) → Hf(cyclo[CCHCHCHCH])Cl* + 8.5 H2(g)", "rev-vdW-DF2": 2.11, "r²SCAN+rVV10": 2.27, "optB88-vdW": 1.81, "RPBE": 3.86, "range": "2.05 eV, 82% of their mean size (0.46 eV without RPBE)", "signs": "agree"}, "in_rev-vdW-DF2": {"bonded": "Hf to 4 Hf and 1 N; C to 1 Hf; Cl to 1 Hf", "bonds_to_the_slab_Å": {"Hf1–N(s)": [2.12], "Hf1–Hf(s)": [3.15, 3.17, 3.18, 3.18], "C2–Hf(s)": [2.27], "Cl11–Hf(s)": [2.67]}, "own_bonds_Å": {"Hf1–C2": 2.33, "Hf1–C3": 2.42, "C2–C3": 1.45, "Hf1–C5": 2.58, "C3–C5": 1.42, "Hf1–C7": 2.58, "C5–C7": 1.41, "Hf1–C9": 2.42, "C2–C9": 1.45, "C7–C9": 1.42, "Hf1–Cl11": 2.47}, "bader_charge_e": -0.58, "bader_charges_e": {"Hf1": 1.35, "C2": -0.6, "C3": -0.2, "C5": -0.15, "C7": -0.15, "C9": -0.2, "Cl11": -0.73}, "work_function_eV": {"clean": 2.87, "with_it": 3.53}, "d_band_centre_of_the_bonded_atoms_when_clean_eV": 1.44, "largest_move_of_a_slab_atom_Å": 0.21, "wavenumbers_cm-1": "50 69 75 88 140 143 168 184 235 284 325 363 591 656 767 771 809 837 837 868 1003 1013 1042 1101 1137 1257 1316 1380 1403 3103 3109 3116 3127", "poses_and_their_eV_above_it_on_the_structures_mesh": [["Hf to 4 Hf and 1 N; C to 1 Hf; Cl to 1 Hf", 0.0], ["Hf to 4 Hf and 1 N; C to 1 Hf (×2); Cl to 1 Hf", 0.52]], "structure_Å": "Hf1 0.00 0.00 2.12; C2 -1.04 -2.07 2.32; C3 0.18 -2.20 3.10; H4 1.03 -2.82 2.83; C5 0.09 -1.41 4.28; H6 0.85 -1.31 5.05; C7 -1.18 -0.78 4.28; H8 -1.55 -0.11 5.05; C9 -1.87 -1.18 3.10; H10 -2.88 -0.87 2.84; Cl11 1.08 2.17 2.61; Hf(s) 1.02 2.04 -0.06; Hf(s) 2.07 -1.09 -0.04; Hf(s) -2.11 1.00 -0.04; Hf(s) -1.08 -2.15 0.05; N(s) -0.03 -0.05 0.01"}, "run_times": ["a search for a fragment's poses with the learned potential PET-MAD (91 atoms): 1,209 s on 16 vCPUs (Intel Xeon).", "relaxations with a learned potential, and not DFT (91 atoms): 17 s on one shared H100.", "rev-vdW-DF2 relaxation of a slab, 3 runs (80 to 91 atoms): 41 to 444 s each on 16 vCPUs (AMD EPYC).", "rev-vdW-DF2 single point on a slab, with a search for lower electronic states, 3 runs (80 to 91 atoms): 50 to 641 s each on 16 vCPUs (AMD EPYC, Intel Xeon).", "r²SCAN+rVV10 single point on a slab, with a search for lower electronic states, 2 runs (80 to 91 atoms): 185 to 476 s each on 16 vCPUs (AMD EPYC, Intel Xeon).", "optB88-vdW single point on a slab, with a search for lower electronic states, 2 runs (80 to 91 atoms): 68 to 121 s each on 16 vCPUs (AMD EPYC).", "RPBE single point on a slab, with a search for lower electronic states, 2 runs (80 to 91 atoms): 60 to 63 s each on 16 vCPUs (AMD EPYC).", "rev-vdW-DF2 force constants of an adsorbate by finite differences in the DFT code, 2 runs (91 atoms): 492 to 1,209 s each on 16 vCPUs (AMD EPYC, Intel Xeon)."]}